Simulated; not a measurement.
{"formula": "NaCdMnCl5", "space_group": "C2/c", "property": "relaxed structure and formation energy", "method": {"name": "r²SCAN+U+rVV10 (U = 1.7 eV on Mn)", "program": "dft", "known_error": "On oxides and halides with a U in our tests, it missed measured formation enthalpies by 0.03 eV per atom and volumes by 2% on average. Its competing phases and elements may have used any of our builds. Put on one zero, their energies agreed within 0.13 meV per atom in nine of ten, but about one magnetic run in fifty ended in another state."}, "notes": ["A learned potential took the relaxation's first steps, and DFT finished it. No distortion of lower symmetry was looked for, except any that an order of spins or orbitals brings, so the crystal may be unstable against one.", "The hull is built from a list of measured and predicted phases of these elements, in the same method. Most of those were relaxed by a learned potential and then loosely by DFT, which in a few left the potential's cell as it was.", "The energies of the metals with a U, and of O₂, F₂ and Cl₂, each have a shift that is fitted to measured formation enthalpies.", "A label such as Cl1 counts that element's sites, in the structure's order.", "The formation energy is relative to bcc Na, hcp Cd, Mn's fitted energy and Cl₂'s fitted energy.", "Our list of phases has no other structure of this formula, so none was compared.", "Its gap is called direct or indirect in the zone of the magnetic cell, which is twice as large as the crystal's primitive cell and folds its bands.", "In our tests on five chlorides and bromides, the gap in r²SCAN with a U was up to 1.5 eV too narrow.", "r²SCAN+U+rVV10 can choose the wrong magnetic order, or give one to a crystal that really has none."], "values": {"formation_energy_eV_per_atom": -1.576, "energy_above_hull_meV_per_atom": 69, "band_gap_eV": 3.88, "gap_is_direct": true, "least_direct_gap_eV": 3.88, "density_g_per_cm3": 2.99, "volume_Å3_per_atom": 25.51, "magnetic_order": "antiferromagnetic", "kind_of_order_is_decided_in_this_method": true, "net_moment_μB_per_formula_unit": 0.0, "dimensions_of_bonding": 3, "is_polar": false, "nearest_neighbours_Å": {"Mn–Cl": 2.35, "Cd–Cl": 2.57, "Na–Cl": 2.77}, "neighbours": {"Na": "5 Cl (2 at 2.77, 1 at 2.88 and 2 at 3.05 Å)", "Cd": "6 Cl (2 at 2.57, 2 at 2.63 and 2 at 2.68 Å) [CdCl₆ octahedron, angles 83 to 97°]", "Mn": "4 Cl (2 at 2.35 and 2 at 2.37 Å) [MnCl₄ tetrahedron, angles 105 to 116°]", "Cl1": "2 Cd at 2.57 Å (127° apart) and 1 Na at 2.88 Å", "Cl2": "1 Mn at 2.35 Å, 1 Cd at 2.63 Å and 1 Na at 2.77 Å", "Cl3": "1 Mn at 2.37 Å, 1 Cd at 2.68 Å (Mn–Cl–Cd 125°) and 1 Na at 3.05 Å"}, "shortest_distances_of_other_pairs_Å": {"Na–Mn": 3.81}, "lowest_mixture_of_other_formulas": [{"formula": "MnCl2", "space_group": "R-3m", "share_of_atoms": 0.375, "formation_energy_eV_per_atom": -1.635, "structure_is_from": "the Materials Project"}, {"formula": "CdCl2", "space_group": "R-3m", "share_of_atoms": 0.312, "formation_energy_eV_per_atom": -1.354, "structure_is_from": "the Materials Project"}, {"formula": "Na6CdCl8", "space_group": "Fm-3m", "share_of_atoms": 0.312, "formation_energy_eV_per_atom": -1.947, "structure_is_from": "the Materials Project"}], "energy_above_that_mixture_meV_per_atom": 69}, "structure": {"cell": {"a": 8.357, "b": 11.44, "c": 9.212, "beta": 112.01}, "sites": [["Na", "4e", 0, 0.3511, 0.25], ["Cd", "4a", 0, 0, 0], ["Mn", "4e", 0, 0.6846, 0.25], ["Cl", "4e", 0, 0.0995, 0.25], ["Cl", "8f", 0.1487, 0.1957, 0.6346], ["Cl", "8f", 0.1739, 0.4398, 0.9531]], "relaxed_in": "r²SCAN+U+rVV10 (U = 1.7 eV on Mn)", "before_relaxation": {"source": "a calculated one from the Alexandria database", "space_group": "C2/c", "cell": {"a": 8.582, "b": 11.556, "c": 9.506, "beta": 113.1}, "sites": [["Na", "4e", 0, 0.3439, 0.25], ["Cd", "4a", 0, 0, 0], ["Mn", "4e", 0, 0.6823, 0.25], ["Cl", "4e", 0, 0.0957, 0.25], ["Cl", "8f", 0.1383, 0.2006, 0.6326], ["Cl", "8f", 0.1723, 0.4456, 0.9403]]}}, "notes_on_the_results": {"notes": ["Through its 5 Cl, Na shares edges with 2 Cd and 1 Mn, and corners with 2 Cd and 2 Mn. Through its 6 Cl, Cd shares edges with 2 Na, and corners with 2 Na, 2 Cd (Cd–Cl–Cd 127°) and 4 Mn. Through its 4 Cl, Mn shares an edge with 1 Na, and corners with 2 Na and 4 Cd.", "Occupations of the d shells' natural orbitals, out of 1 for each spin, with U = 1.7 eV on Mn: Mn, majority 1.00 × 2, 0.99 × 3 and minority 0.08, 0.07 × 2, 0.04, 0.03."]}, "run_times": {"relaxation_and_ground_state": ["The learned potential PET-OMat, first guess at the structure, which DFT may not use (16 atoms): 11 s on 4 vCPUs (AMD EPYC).", "r²SCAN+U+rVV10 single point, 5 runs (16 atoms, 24 k-points, spin-polarised): from 25 s to 35 s (both of those: light settings) on 4 vCPUs (Intel Xeon), summing to 2.4 min.", "r²SCAN+U+rVV10 single point, 13 runs (spin-polarised): from 7 s (16 atoms, 36 k-points, light settings) to 48 s (32 atoms, 48 k-points) on 16 vCPUs, summing to 4.1 min.", "r²SCAN+U+rVV10 relaxation (16 atoms, 24 k-points, spin-polarised, 6 steps): 18 s on 16 vCPUs (Intel Xeon).", "r²SCAN+U+rVV10 single point with band energies, 2 runs (32 atoms, 48 k-points, spin-polarised): 41 s (bands at 16 k-points) and 3.2 min (bands at 62 k-points) on 16 vCPUs (Intel Xeon).", "Together these used 2.4 vCPU-hours."]}}